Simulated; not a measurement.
{"formula": "CaMn2Sb2", "space_group": "P-3m1", "property": "lattice thermal conductivity", "of": {"temperature_K": 300}, "method": {"name": "the phonons' Boltzmann equation with three-phonon, four-phonon and isotope scattering but none by spins, and wave-like tunnelling between branches, on forces from r²SCAN+rVV10", "program": "The DFT code, phono3py 4.13 and FourPhonon 1.3, with our own scripts for the force constants", "known_error": "In our test of r²SCAN near 300 K on 44 crystals that are bonded in three dimensions, it lay typically 13% above single crystals' measured values and 50% above polycrystals', and one in ten was off by a factor of 2. None of those was a metal or a magnet, or held hydrogen."}, "notes": ["The crystal is taken as perfectly ordered, and any mixing of its elements on one kind of site, as in a solid solution, would usually lower the conductivity, and greatly if their masses differ widely.", "The conductivity is a mean over directions, for the perfect lattice as it is at 0 K, whether or not that survives to this temperature.", "The force constants were fitted to the forces in 114 randomly displaced supercells, with Born charges found by perturbation theory with PBEsol+U, on the crystal as relaxed in that, with a U of 3.9 eV on Mn.", "The forces are those of the antiferromagnetic state that was calculated, at 0 K. Heat that the spins carry is left out, and so is their scattering of phonons. That scattering would lower the lattice's part, above all where the spins are disordered. In our test at 300 K, MnF₂, MnO and MnTe, and NiO and Fe₂O₃ with a U, came out at 0.7 to 1.4 times their measured conductivities, but Cr₂O₃ at 3.4 times.", "The strongest bonds set the cubic forces' share, which says little of a loosely held atom.", "The carriers' medians are weighted by the heat that each mode carries, and that of the free path needn't be the product of the other two. These medians follow whichever modes still carry the heat, so more scattering can raise them.", "Branches are counted from the lowest at each wavevector.", "The phonons' mesh has 2,601 wavevectors, and a listed mode's share of the heat is that of all its equivalent wavevectors together. The modes nearest Γ also stand for the longer waves that the mesh misses, so their shares, and those of the lowest frequencies, depend on the mesh.", "Tunnelling between branches is in the conductivity, and is left out of the shares of the heat and of the medians.", "The grains' walls are taken to scatter every phonon. The values by axis within one grain have the bulk crystal's tunnelling.", "The heat capacity and the diffusivity too are the vibrations' alone.", "Wavevectors q are in the reciprocal axes of the conventional cell.", "The values leave out spin–orbit coupling.", "The remaining notes are on the crystal's structure and ground state.", "A non-collinear magnetic order, of which none was calculated, may be lower.", "Without a U, the gap in r²SCAN+rVV10 of a compound with moments on an open d shell can be several times too narrow.", "With spin–orbit coupling a gap in r²SCAN+rVV10 is usually too narrow, so it needn't be nearer the real one than the gap without.", "r²SCAN+rVV10 can choose the wrong magnetic order, or give one to a crystal that really has none."], "values": {"conductivity_W_per_m_K": 5.8, "conductivity_by_axis_W_per_m_K": {"a": 6.0, "b": 6.0, "c": 5.4}, "isotopically_pure_conductivity_W_per_m_K": 5.8, "conductivity_in_100_nm_grains_W_per_m_K": 3.8, "conductivity_by_axis_within_one_100_nm_grain_W_per_m_K": {"a": 3.9, "b": 3.9, "c": 3.5}, "frequency_below_which_heat_is_carried_in_100_nm_grains_cm-1": {"50%": 59, "90%": 112}, "percent_of_heat_by_the_lowest_three_branches_in_100_nm_grains": 73, "lattice_thermal_diffusivity_mm2_per_s": 3.8, "isochoric_heat_capacity_MJ_per_m3_K": 1.53, "heat_carriers": {"median_free_path_nm": 36, "median_speed_km_per_s": 1.9, "median_lifetime_ps": 19, "percent_of_heat_capacity_that_carries_half_the_heat": 2.9}, "frequency_below_which_heat_is_carried_cm-1": {"50%": 52, "90%": 93}, "percent_of_heat_by_frequency_cm-1": {"0 to 20": 13, "20 to 40": 20, "40 to 60": 33, "60 to 80": 20, "80 to 100": 5, "100 to 120": 4, "120 to 140": 1, "over 140": 5}, "percent_of_heat_by_branch": {"1": 32, "2": 25, "3": 24, "4": 5, "5": 8, "6": 2, "7 to 15": 5}, "modes_that_carry_the_most_heat": [{"branch": 3, "at": "q = (1/17, 0, 0)", "equivalent_wavevectors": 6, "frequency_cm-1": 21, "speed_km_per_s": 4.2, "lifetime_ps": 84, "percent_of_heat": 3.4}, {"branch": 1, "at": "q = (1/17, 0, 0)", "equivalent_wavevectors": 6, "frequency_cm-1": 12, "speed_km_per_s": 2.4, "lifetime_ps": 160, "percent_of_heat": 2.1}, {"branch": 1, "at": "q = (0, 1/17, 1/9)", "equivalent_wavevectors": 6, "frequency_cm-1": 16, "speed_km_per_s": 2.4, "lifetime_ps": 170, "percent_of_heat": 2.0}, {"branch": 2, "at": "q = (1/17, 0, 1/9)", "equivalent_wavevectors": 6, "frequency_cm-1": 16, "speed_km_per_s": 2.3, "lifetime_ps": 170, "percent_of_heat": 1.9}, {"branch": 3, "at": "q = (0, 0, 1/9)", "equivalent_wavevectors": 2, "frequency_cm-1": 20, "speed_km_per_s": 3.9, "lifetime_ps": 130, "percent_of_heat": 1.7}, {"branch": 1, "at": "q = (1/17, 0, 1/9)", "equivalent_wavevectors": 6, "frequency_cm-1": 14, "speed_km_per_s": 1.9, "lifetime_ps": 200, "percent_of_heat": 1.5}, {"branch": 1, "at": "q = (1/17, 1/17, 0)", "equivalent_wavevectors": 6, "frequency_cm-1": 17, "speed_km_per_s": 1.9, "lifetime_ps": 190, "percent_of_heat": 1.2}, {"branch": 3, "at": "q = (0, 1/17, 1/9)", "equivalent_wavevectors": 6, "frequency_cm-1": 28, "speed_km_per_s": 3.8, "lifetime_ps": 41, "percent_of_heat": 1.2}], "heat_capacity_weighted_anharmonic_linewidth_percent_of_frequency": 0.98, "cubic_forces_at_classical_thermal_displacements_percent_of_harmonic": 22, "four_phonon_percent_of_heat_carrying_phonons_scattering": 10, "tunnelling_percent_of_conductivity": 1}, "structure": {"cell": {"a": 4.499, "c": 7.406}, "sites": [["Ca", "1a", 0, 0, 0], ["Mn", "2d", "1/3", "2/3", 0.3807], ["Sb", "2d", "1/3", "2/3", 0.7467]], "relaxed_in": "r²SCAN+rVV10", "starting_structure": "a calculated one from the Materials Project"}, "ground_state": {"method": "r²SCAN+rVV10", "program": "dft", "energy_above_hull_meV_per_atom": 0, "magnetic_order": "antiferromagnetic"}, "notes_on_the_results": {"notes": ["The conductivity would be 13% higher without four-phonon scattering, and 3% lower in the relaxation-time approximation.", "Our own correction for the longest sound waves, which phono3py's mesh samples poorly, gives 7% of the conductivity.", "By the fitted force constants, the lowest optical mode at Γ is 71 cm⁻¹, moving the atoms mostly perpendicular to c, with 68% of its kinetic energy on Sb and 32% on Mn; and the lowest mode of the waves that double the cell, at A, is 47 cm⁻¹, moving the atoms mostly perpendicular to c, with 64% of its kinetic energy on Sb, 23% on Mn and 13% on Ca.", "A separate calculation of its harmonic spectrum, by frozen waves, found no imaginary mode at its own wavevectors."]}, "run_times": {"this_property": ["Drawing of randomly displaced supercells: 1 s on 4 vCPUs (Intel Xeon).", "r²SCAN+rVV10 single point, 118 runs (spin-polarised): from 18 s (20 atoms, 3×3×3 k-mesh) to 93 s (25 atoms, 36 k-points) on 16 vCPUs, summing to 83 min.", "PBEsol+U single point, 3 runs (5 atoms, spin-polarised): from 10 s (75 k-points) to 23 s (384 k-points) on 4 vCPUs (AMD EPYC), summing to 51 s.", "PBEsol+U relaxation (5 atoms, 196 k-points, spin-polarised, 6 steps): 28 s on 4 vCPUs (AMD EPYC).", "PBEsol+U single point with band energies, 4 runs (5 atoms, 320 k-points, spin-polarised): from 21 s (bands at 4 k-points) to 45 s (bands at 117 k-points) on 4 vCPUs (AMD EPYC), summing to 1.9 min.", "PBEsol+U DFPT permittivity and Born charges with their ground state (5 atoms, 240 k-points, 1,200-point non-uniform k-mesh for the field's response in a reduced basis, spin-polarised): 5.4 min on 32 vCPUs (AMD EPYC).", "phono3py and FourPhonon, phonon Boltzmann transport with three-phonon scattering and randomly sampled four-phonon processes, after a fit of force constants to given forces (5 atoms, 2,601 three-phonon q-points): 2.8 min on 16 vCPUs (AMD EPYC).", "Together these used 26 vCPU-hours."]}}